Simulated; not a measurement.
{"formula": "Cu3PSe4", "space_group": "Pmn2_1", "property": "doping limits", "method": {"name": "r²SCAN supercells of the charged native defects, at one k-point, corrected for their size, and set against HSE06's band edges", "program": "VASP 6.6.1, with our DFT code for the band edges and the permittivity, and pydefect 0.10.1 for the correction", "known_error": "Where two crystals' limits differed by 0.75 eV or more, the one with the lower value had reached the higher measured carrier density in 26 of 26 p-type pairs, mostly against three oxides, and 36 of 47 n-type ones, and in wide gaps the limits can be too hopeful by 0.7 eV or more."}, "notes": ["A limit is the Fermi level at which the first of these native defects costs nothing, and says nothing of whether a dopant dissolves or is shallow.", "The remaining notes are on the crystal's structure and ground state.", "r²SCAN puts Cu's and Ag's filled d levels too high, so such a compound's gap is typically 0.6 to 1.1 eV too narrow, and can close."], "structure": {"cell": {"a": 7.675, "b": 6.668, "c": 6.377}, "sites": [["Cu", "2a", 0, 0.1539, 0], ["Cu", "4b", 0.2465, 0.3242, 0.4897], ["P", "2a", 0, 0.8275, 0.4989], ["Se", "2a", 0, 0.1453, 0.623], ["Se", "2a", 0, 0.8214, 0.1423], ["Se", "4b", 0.2427, 0.6639, 0.6168]], "relaxed_in": "r²SCAN", "starting_structure": "a measured one from the Crystallography Open Database"}, "values": {"host_band_gap_eV": 1.06, "p_type_limit_above_valence_band_eV": -1.02, "n_type_limit_below_conduction_band_eV": 0.64, "growth_for_these_limits": "the best for each doping"}, "ground_state": {"method": "r²SCAN", "program": "our DFT code", "energy_above_hull_meV_per_atom": 0, "magnetic_order": "none"}, "notes_on_the_results": {"notes": ["The limits are from vacancies of Cu, P and Se; the vacancy of a whole PSe₄ ion; interstitial Cu, P and Se; the antisites Se on Cu, Se on P, Cu on Se, P on Cu, Cu on P and P on Se. Net charges are in brackets, with any spin. With its electrons paired, each is taken at its usual charges, or, if it has none, at growing charges of both signs, up to one that is too great for it, and beyond 4 only as far as its ions' full charges lead. Unpaired electrons are tried where one of those states has a level for them. A listed state needn't be the defect's stable one anywhere in the gap, and at a high charge may include carriers that the host traps beside it. No molecular ion was calculated as an interstitial. The supercell has 64 atoms, and its images lie 12.0 Å apart. There, at one mean-value k-point, away from Γ, VASP relaxed 69 defect structures with PBEsol, and then, with r²SCAN, each defect's best at each charge that it held. A relaxation stops, often at its first step in the second functional, once it is predicted to gain under 4 meV more in the first or 8 meV in the second, and that gain is counted. One that runs out of steps may have up to 50 meV left. The size correction (after Kumagai and Oba) uses a static permittivity of 12.3 to 13.1 by axis, from our DFT code's perturbation theory with r²SCAN. That functional gives this crystal a direct gap of only 0.34 eV, so the permittivity is a rough one, from a coarse k-mesh that avoids the points of high symmetry.", "Aligned by the mean electrostatic potential, HSE06's valence-band top lies 0.53 eV below r²SCAN's, and its conduction-band bottom 0.20 eV above r²SCAN's, whose gap is 0.34 eV with the supercell's settings. The chemical potentials are bounded by the crystal's competing phases, calculated in our DFT code with r²SCAN at 0 K. Any lower form of its own formula is ignored.", "p-type limit: −1.02 eV, counted from the valence-band top into the gap, and so inside the band. Only with the Fermi level there would interstitial Cu (+) cost nothing. This is in the growth that favours p-type doping most, with chemical potentials, counted from the elements at 0 K, of −0.42 eV for Cu, −0.40 eV for P and 0.00 eV for Se, in equilibrium with elemental Se and solid Cu₂PSe₄ from OQMD. The limit depends on how stable solid Cu₂PSe₄ really is, for which only a predicted structure was used.", "In that growth, with the Fermi level at the valence-band top, the formation energies, in the order in which the donors would pin it, are 1.02 eV for interstitial Cu (+), 1.09 eV for Se on Cu (+), 2.07 eV for Cu on Se (+) and 2.20 eV for interstitial P (+). For the PSe₄ vacancy (3+) there is only a rough estimate from PBEsol, by which it would pin the Fermi level later. Interstitial Cu (+) has 4 Cu at 2.52 to 3.05 Å and 6 Se at 2.57 to 2.95 Å.", "n-type limit: 0.64 eV, counted from the conduction-band bottom into the gap. With the Fermi level there, the Cu vacancy (−) costs nothing. This is in the growth that favours n-type doping most, with chemical potentials, counted from the elements at 0 K, of −0.15 eV for Cu, −0.18 eV for P and −0.25 eV for Se, in equilibrium with solid CuSe from our own calculations and solid CuP₂ from the Materials Project. The limit depends on how stable solid CuSe really is, for which only a predicted structure was used.", "In that growth, with the Fermi level at the conduction-band bottom, the formation energies, in the order in which the acceptors would pin it, are −0.64 eV for the Cu vacancy (−), −0.07 eV for P on Se (−), 0.43 eV for Cu on P (4−, spin 1), 0.91 eV for Cu on P (5−, spin 1/2), 0.68 eV for Cu on P (3−, spin 1/2), 2.13 eV for the P vacancy (5−), 2.72 eV for the P vacancy (6−, spin 1/2), 1.99 eV for Cu on Se (3−), 1.47 eV for the Se vacancy (2−), 2.66 eV for interstitial Se (2−), 1.68 eV for Cu on Se (−) and 2.30 eV for interstitial Se (−, spin 1/2). Where a defect costs more at a greater charge, by these energies it never takes that charge with the Fermi level in the gap. Around the Cu vacancy (−), its 4 nearest Se (at first 2.40 to 2.44 Å away) move about 0.05 Å inwards.", "The Se vacancy (2+), the Se vacancy (+), interstitial P (5+), interstitial P (3+), interstitial P (4+), interstitial P (2+), Se on Cu (3+), Se on Cu (2+), Se on P (+), Cu on Se (3+), Cu on Se (2+), P on Cu (4+), P on Cu (2+), P on Cu (3+) and P on Cu (+) are left out, since each doesn't hold that charge here, and takes electrons from the valence band or from distant atoms. Whether a defect holds a charge was tested only in PBEsol or r²SCAN, so a state that is left out might be held with the Fermi level between r²SCAN's band edge and HSE06's. The p-type limit lies beyond r²SCAN's own band edge, so such a state could pin the Fermi level sooner. A hole or an electron in a wide orbital that is made of a band's own states is taken to move with that band's edge from r²SCAN to HSE06. The formation energies above include that change, which is 0.39 eV for interstitial Se (2−), 0.20 eV for interstitial Se (−, spin 1/2) and 0.39 eV for Cu on P (3−, spin 1/2). Far inside a band, a charge state that wasn't calculated can form first. So may one that the defect doesn't hold at the band's edge. Such a limit can therefore be too hopeful, by up to about 1 eV."]}, "run_times": {"this_property": ["Our DFT code, r²SCAN single point (16 atoms, 36 k-points): 10 s on 4 vCPUs (AMD EPYC).", "Our DFT code, HSE06 single point with band energies (16 atoms, 54 k-points, bands at 3 k-points): 4.8 min on 16 vCPUs (AMD EPYC).", "Our DFT code, r²SCAN single point with band energies (16 atoms, 64 k-points, bands at 4 k-points): 28 s on 4 vCPUs (AMD EPYC).", "Our DFT code, r²SCAN DFPT permittivity and Born charges with their ground state (16 atoms, 36 k-points): 5.7 min on 16 vCPUs (AMD EPYC).", "Our DFT code, r²SCAN DFPT Γ-point phonons with their ground state (16 atoms, 36 k-points): 51 min on 16 vCPUs (AMD EPYC).", "pydefect, finite-size charge corrections, 86 runs: 2 to 3 s each on 4 vCPUs, summing to 2.9 min.", "Its runs, timed or not, include those on the perfect crystal, and any on an element, but not those behind its hull of competing phases."]}}